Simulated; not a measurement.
{"step": "SiH3N(C(CH3)(NCH3))(CH3)* → SiH2N(C(CH3)(NCH3))(CH3)* + H*", "face": "Ir(111)", "about": "Part of a network of reactions for the thermal atomic layer deposition of Ir on itself. The slab was cut from the crystal at rev-vdW-DF2's lattice (a = 3.859 Å), and is 11.1 Å thick, with its lowest 67% of atoms held. In rev-vdW-DF2's tests of this slab with Cl, CO and an adatom, a finer k-mesh than the energies' moved an energy of adsorption by up to 0.02 eV (1.0%), a wider cell (where the site was the same) by 0.05 eV (2.3%), and more held layers by 0.06 eV (2.9%), where the percentages are of those energies' mean size.", "method": "Plane-wave PAW DFT in our DFT code. rev-vdW-DF2 made the structures and vibrations, from starts that learned potentials proposed, and r²SCAN+rVV10, optB88-vdW and RPBE are single points on those structures. optB88-vdW is close kin to rev-vdW-DF2, so their agreement shows little, and RPBE has no dispersion, so it binds large fragments too weakly. A star marks what is adsorbed. Each fragment is alone in its cell on a clean face, where a film that grows is crowded and rough. Energies are electronic, with no zero-point energy unless they say so. The slab is Ir96, with its lowest 64 atoms held, in a cell of 1.03 nm² by 32.5 Å, with a dipole correction. Its k-mesh is 2×2 shifted for structures and 3×3 shifted for energies, which are extrapolated from a Gaussian smearing of 0.2 eV. Each energy had a search for lower electronic states. rev-vdW-DF2's also tested for a magnet, and the other methods have spin only where it found one. Wavenumbers are with the slab held still, so by the reduced mass the stretch of a bond to one of its atoms is too low, by up to about half where that atom is much the lighter. Reactants and products are each at their lowest found, and apart, from runs that aren't among those timed here. For a metal complex that any cycle doses, a whole silane, H2, O2, O3 and N2O, that is only among the forms in which it lands from the gas. Free molecules and solids were relaxed in rev-vdW-DF2 too, in cells and meshes of their own, and each method has one cutoff for them and the slab. Atoms count as bonded within 1.22 times the sum of their covalent radii plus 0.1 Å, and hollows of different stacking aren't told apart.", "search": "The learned potential PET-MAD began 18 scans and 40 guesses with the bonds half made, and refined the lowest. DFT tried 1 of the lowest paths, and a lower one may exist. Moves between sites and conformers are taken to be faster than the step. One calculator jumped between all these structures, which is the likely cause of any warning on its trajectory's energy.", "known_errors": ["Against 15 barriers of small molecules on Ru, Rh, Ir and NiAl, derived from measurements (three are those of functionals that match molecular beams, one of them RPBE), the mean absolute error was 0.41 eV (46% of the mean size) in rev-vdW-DF2, 0.50 (55%) in r²SCAN+rVV10, 0.35 (39%) in optB88-vdW and 0.16 (18%) in RPBE. On average rev-vdW-DF2 put the 7 from the gas 0.56 eV (77%) too low, the 5 splittings on the surface 0.29 eV (31%) too low and the 3 recombinations 0.28 eV (22%) too high. In rev-vdW-DF2, 29 differences between them of over 0.2 eV (0.87 on average) were 58% off, and 86% had the right sign. So rev-vdW-DF2 missed our pass mark (0.2 eV and 25%, with differences under 50% off and 85% right in sign). RPBE met it. Trends between faces are barely tested. No measured case had a halogen, a precursor or a large ligand, or was on Mo or a silicide.", "A random 162 steps were searched again on PET-MAD alone, about three times as hard and from another seed. In rev-vdW-DF2 its top was over 0.1 eV lower (about 14% of a typical barrier) in 24, and that much higher in 11. Only 10 of the lower ones were converged saddles that lead to the products, and those were at most 0.5 eV lower.", "As a test of the program alone, VASP made r²SCAN+rVV10 single points on the same structures for 1099 steps of smaller fragments without spin. Its barriers differed from our DFT code's by a mean 0.004 eV (0.6% of their mean size), and by at most 0.03."], "outcome": "On the lowest proposed path DFT found no saddle, and its start relaxed straight to the products. The top is no stationary point: DFT relaxed it with its reacting coordinates held where PET-MAD's path was highest, and with springs on any other bond within the adsorbate that was about to part. Its distances from the slab were held too, as a first relaxation slid away from that point or was otherwise unsound.", "in_rev-vdW-DF2": {"apart": {"SiH2N(C(CH3)(NCH3))(CH3)*": "N to 2 Ir; C to 1 Ir; N to 1 Ir; Si to 2 Ir", "H*": "H to 1 Ir"}, "along_the_path": {"top": {"eV_against_the_top_on_the_structures_mesh": 0.0, "parting_Si16–H19_Å": 1.5, "bonded": "no bond to the slab"}, "after": {"eV_against_the_top_on_the_structures_mesh": -3.66, "parting_Si16–H19_Å": 2.56, "bonded": "N to 1 Ir (×2); Si to 3 Ir; H to 3 Ir; H to 1 Ir"}}, "at_the_top": {"bonds_to_the_slab_Å": "none, and the nearest contact is 2.42 Å", "own_bonds_Å": {"C1–N5": 1.44, "N5–C6": 1.29, "C6–C7": 1.5, "C6–N11": 1.38, "N11–C12": 1.44, "N11–Si16": 1.8, "Si16–H17": 1.49, "Si16–H18": 1.49, "Si16–H19": 1.5}, "bader_charge_e": 0.13, "bader_charges_e": {"C1": 0.36, "N5": -1.15, "C6": 1.03, "C7": -0.0, "N11": -1.41, "C12": 0.35, "Si16": 2.75}, "work_function_eV": {"clean": 5.75, "with_it": 5.47}, "largest_move_of_a_slab_atom_Å": 0.01, "wavenumbers_cm-1": "26i 6i 17 34 43 50 63 101 110 120 178 228 270 306 320 344 423 529 534 636 665 685 822 887 938 952 957 1006 1046 1063 1085 1117 1132 1228 1305 1334 1370 1379 1392 1403 1414 1419 1438 1452 1612 2106 2177 2189 2602 2858 2898 2905 2942 2952 3013 3027 3046", "structure_Å": "C1 0.00 0.00 6.28; H2 -0.09 1.06 5.97; H3 0.96 -0.39 5.88; H4 0.05 -0.02 7.37; N5 -1.14 -0.77 5.85; C6 -1.34 -1.13 4.63; C7 -0.50 -0.84 3.43; H8 0.46 -0.39 3.71; H9 -0.30 -1.74 2.83; H10 -1.02 -0.13 2.77; N11 -2.52 -1.85 4.49; C12 -2.92 -2.43 3.24; H13 -3.89 -2.94 3.36; H14 -3.06 -1.66 2.42; H15 -2.19 -3.16 2.84; Si16 -3.33 -1.96 6.08; H17 -2.60 -2.78 7.08; H18 -3.80 -0.66 6.62; H19 -4.56 -2.74 5.68"}}, "notes": ["SiH3N(C(CH3)(NCH3))(CH3)* has no energy, as it relaxed to [CH3][N]1[SiH]2[N]([CH3])[C]12[CH3]* + 2 H*.", "Past the top further bonds part, to give SiHN(C(CH3)(NCH3))(CH3)* + 2 H*, so the path doesn't end at the equation's products, and any backward rate follows only from detailed balance."], "doubts": ["Some of these results are doubtful; see the notes after them."], "notes_on_the_results": {"doubts": ["On PET-MAD the molecule broke as it landed in 111 of 112 tries, so it probably also has a faster way to split than this one."]}, "run_times": ["a search for a fragment's poses with the learned potential PET-MAD (115 atoms): 2,936 s on 16 vCPUs (Intel Xeon).", "a search for a step's saddles with the learned potential PET-MAD (115 atoms): 1,717 s on 16 vCPUs (Intel Xeon).", "rev-vdW-DF2 search for a saddle and its ends in our DFT code, with the learned potential PET-MAD choosing the steps (115 atoms): 2,629 s on 16 vCPUs (Intel Xeon).", "rev-vdW-DF2 relaxation of a slab in our DFT code (96 atoms): 58 s on 16 vCPUs (AMD EPYC).", "rev-vdW-DF2 single point on a slab in our DFT code, with a search for lower electronic states, 3 runs (96 to 115 atoms): 35 to 667 s each on 16 vCPUs (AMD EPYC).", "r²SCAN+rVV10 single point on a slab in our DFT code, with a search for lower electronic states, 2 runs (96 to 115 atoms): 256 to 546 s each on 16 vCPUs (AMD EPYC, Intel Xeon).", "optB88-vdW single point on a slab in our DFT code, with a search for lower electronic states, 2 runs (96 to 115 atoms): 82 to 100 s each on 16 vCPUs (AMD EPYC).", "RPBE single point on a slab in our DFT code, with a search for lower electronic states, 2 runs (96 to 115 atoms): 69 to 92 s each on 16 vCPUs (AMD EPYC).", "rev-vdW-DF2 relaxation of a held top in our DFT code, with the learned potential PET-MAD choosing the steps (115 atoms): 141 s on 16 vCPUs (AMD EPYC).", "rev-vdW-DF2 force constants of an adsorbate by finite differences in our DFT code, 4 runs (115 atoms): 618 to 2,802 s each on 16 vCPUs (AMD EPYC, Intel Xeon)."]}